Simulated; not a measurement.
{"formula": "Cs2GeI2Br2", "space_group": "I4/mmm", "property": "effective masses", "method": {"name": "r²SCAN+rVV10 without spin–orbit coupling or phonons, as the bare bands' conductivity masses, averaged over each edge's carriers at 300 K", "program": "The DFT code and BoltzTraP2 26.3.1", "known_error": "In our tests against HSE06 with spin–orbit coupling, r²SCAN's mean masses were 8% off for the electrons of 12 semiconductors and 13% off for the holes of nine, which were mostly too light."}, "notes": ["A carrier's mass is the harmonic mean over directions.", "The distance to the next band is the least at one k-point, among the states within 0.1 eV of the edge.", "Spin–orbit coupling on its heavy atoms can change the masses markedly.", "Values are capped at 50 mₑ. A heavier mass is only rough, and the interpolation's noise can make it far too light.", "Coordinates of k are in the reciprocal axes of the conventional cell.", "The remaining notes are on the crystal's structure and ground state.", "With spin–orbit coupling a gap in r²SCAN+rVV10 is usually too narrow, so it needn't be nearer the real one than the gap without."], "caution": "The crystal's structure or ground state is in some doubt; see the notes after the results.", "structure": {"cell": {"a": 5.804, "c": 17.947}, "sites": [["Cs", "4e", 0, 0, 0.3535], ["Ge", "2a", 0, 0, 0], ["I", "4c", 0, 0.5, 0], ["Br", "4e", 0, 0, 0.1568]], "relaxed_in": "r²SCAN+rVV10", "starting_structure": "a calculated one from the Open Quantum Materials Database"}, "values": {"electron_mass_mₑ": 0.18, "electron_masses_by_direction_mₑ": {"in the ab plane": 0.12, "along c": 50}, "electron_density_of_states_mass_mₑ": 1.1, "effective_density_of_conduction_states_at_300_K_per_cm3": 2.9e+19, "conduction_bottom_at": "zone-boundary point k = (0.5, 0.5, 0)", "distance_to_the_next_conduction_band_eV": 0.0, "hole_mass_mₑ": 0.12, "hole_masses_by_direction_mₑ": {"in the ab plane": 0.082, "along c": "over 50"}, "hole_density_of_states_mass_mₑ": 0.5, "effective_density_of_valence_states_at_300_K_per_cm3": 8.8e+18, "valence_top_at": "zone-boundary point k = (0.5, 0.5, 0)", "distance_to_the_next_valence_band_eV": 1.23}, "ground_state": {"method": "r²SCAN+rVV10", "program": "dft", "energy_above_hull_meV_per_atom": 54, "magnetic_order": "none"}, "notes_on_the_results": {"notes": ["Holes, whose edge lies at the zone-boundary point k = (0.5, 0.5, 0): 0.082 mₑ in the ab plane and 910 along c, with a harmonic mean of 0.12. Their density-of-states mass, with all bands and valleys, is 0.50 mₑ. At the edge's own wavevector, the next band lies 1.31 eV lower. Among the states within 0.1 eV of the edge, that vertical distance falls to about 1.23 eV.", "The remaining notes are on the crystal's structure and ground state.", "The crystal lies 54 meV per atom above another structure of this formula, one from our own calculations in space group I4/mmm too but with its atoms arranged differently.", "At its size, the gap in r²SCAN+rVV10 is typically 20 to 40% too narrow, by our tests, and can be under half the real one."]}, "run_times": {"this_property": ["r²SCAN+rVV10 single point with band energies (7 atoms, 32 k-points, bands at 27 k-points): 16 s on 4 vCPUs (Intel Xeon).", "r²SCAN+rVV10 single point with band energies, 5 runs (7 atoms, 32 k-points): from 7 s (bands at 86 k-points) to 25 s (bands at 320 k-points) on 16 vCPUs (Intel Xeon), summing to 76 s.", "BoltzTraP2, band interpolation and Boltzmann transport (7 atoms, 3 bands, 597 irreducible k-points): 9 s on 4 vCPUs (AMD EPYC).", "Together these used 22 vCPU-minutes."]}}